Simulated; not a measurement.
{"formula": "KCa(NH2)3", "space_group": "P2_1/c", "property": "band gap under pressure", "method": {"name": "r²SCAN, from cells of slightly less and more volume with the shape and atoms relaxed, at 0 K", "program": "dft", "known_error": "In our tests of r²SCAN on nine mostly stiff crystals without moments, the gap's dE/d ln V was on average 1.0 eV from the measured one and its dE/dP 7 meV per GPa, though a soft crystal's error per GPa can be many times that."}, "notes": ["The remaining notes are on the crystal's structure and ground state.", "The gap in r²SCAN is typically 20 to 30% too narrow, by our tests."], "values": {"gap_slope_with_pressure_meV_per_GPa": 236, "gap_slope_with_log_volume_eV": -3.59, "least_direct_gap_slope_with_log_volume_eV": -3.64, "hydrostatic_bulk_modulus_GPa": 15.2}, "structure": {"cell": {"a": 6.638, "b": 11.503, "c": 6.643, "beta": 107.51}, "sites": [["K", "4e", 0.2485, 0.088, 0.1132], ["Ca", "4e", 0.3389, 0.7382, 0.5857], ["N", "4e", 0.0917, 0.6644, 0.7643], ["N", "4e", 0.303, 0.5895, 0.3132], ["N", "4e", 0.4011, 0.1711, 0.567], ["H", "4e", 0.0557, 0.5921, 0.8355], ["H", "4e", 0.0462, 0.2106, 0.7732], ["H", "4e", 0.1453, 0.5902, 0.2318], ["H", "4e", 0.2477, 0.1626, 0.5658], ["H", "4e", 0.3457, 0.5088, 0.2773], ["H", "4e", 0.4468, 0.0863, 0.5638]], "relaxed_in": "r²SCAN", "starting_structure": "a calculated one from the Materials Project"}, "ground_state": {"method": "r²SCAN", "program": "dft", "energy_above_hull_meV_per_atom": 0, "band_gap_eV": 2.74, "magnetic_order": "none"}, "notes_on_the_results": {"notes": ["With 2% less and more volume (steps of 0.02 in ln V), and the shape and atoms relaxed, the pressure changes by +0.33 and −0.27 GPa, which is a bulk modulus of 15.2 GPa. Each 1% of volume changes a by 0.59%, b by 0.37% and c by 0.04%, and the angles too.", "The r²SCAN gap changes by +75 meV when squeezed and by −69 meV when stretched, so dE/d ln V is −3.59 eV and dE/dP is 236.0 meV per GPa.", "The least direct gap changes by +74 meV when squeezed and by −71 meV when stretched, so its dE/d ln V is −3.64 eV and its dE/dP is 239.1 meV per GPa."]}, "run_times": {"this_property": ["r²SCAN relaxation in a fixed cell, 9 runs (44 atoms, 84 k-points): from 19 s (1 step) to 42 s (6 steps) on 16 vCPUs (AMD EPYC), summing to 4.8 min.", "r²SCAN single point with band energies, 3 runs (44 atoms, 18 k-points): from 11 s (bands at 29 k-points) to 13 s (bands at 37 k-points) on 16 vCPUs (AMD EPYC), summing to 36 s.", "Together these used 87 vCPU-minutes."]}}